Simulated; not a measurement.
{"formula": "CaIr2Ga3", "space_group": "Cmcm", "property": "plasma frequency and Fermi velocity", "method": {"name": "r²SCAN", "program": "The DFT code and BoltzTraP2 26.3.1", "known_error": "In our tests on 28 metals, its plasma frequencies missed the measured ones by 13% in the median and were mostly too high, most of all in the magnets Fe and FeSn, at 1.7 and 2.6 times the measured."}, "notes": ["BoltzTraP2 interpolated the bands from 1071 irreducible k-points. The sums over the Fermi surface are at 300 K, without spin–orbit coupling. The plasma frequency is Drude's, unscreened. All electrons are taken to have one mean free path λ, which isn't calculated. Correlations that make electrons heavier are left out."], "structure": {"cell": {"a": 9.643, "b": 7.88, "c": 5.645}, "sites": [["Ca", "4c", 0, 0.1493, 0.25], ["Ir", "8e", 0.2866, 0, 0], ["Ga", "4c", 0, 0.5371, 0.25], ["Ga", "8g", 0.1787, 0.7784, 0.25]], "relaxed_in": "r²SCAN", "starting_structure": "a calculated one from the Open Quantum Materials Database"}, "values": {"plasma_frequency_eV": 3.72, "rms_fermi_velocity_1e5_m_per_s": 4.8, "resistivity_times_mean_free_path_1e-16_ohm_m2": 19.3, "lowest_plasma_frequency_eV": 3.5, "highest_plasma_frequency_eV": 3.99, "resistivity_times_mean_free_path_along_best_axis_1e-16_ohm_m2": 16.6, "resistivity_times_mean_free_path_along_worst_axis_1e-16_ohm_m2": 22.1}, "ground_state": {"method": "r²SCAN", "program": "dft", "energy_above_hull_meV_per_atom": 11, "magnetic_order": "none"}, "notes_on_the_results": {"notes": ["The plasma frequency is 3.99 eV along b, 3.64 along c and 3.50 along a, with a root mean square of 3.72. On their own k-mesh, these sums have 0.41 states per eV and atom at the Fermi level.", "The resistivity times λ is 16.6 × 10⁻¹⁶ Ω m² along b, 20.0 along c and 22.1 along a, with a harmonic mean of 19.3."]}, "run_times": {"this_property": ["r²SCAN single point with band energies, 7 runs (12 atoms, 200 k-points): from 13 s (bands at 64 k-points) to 33 s (bands at 1,071 k-points) on 16 vCPUs (AMD EPYC), summing to 2.3 min.", "BoltzTraP2, band interpolation and Boltzmann transport, 4 runs (12 atoms, 6 bands): from 3 s (64 irreducible k-points) to 9 s (1,071 irreducible k-points) on 4 vCPUs, summing to 23 s.", "Together these used 39 vCPU-minutes."]}}